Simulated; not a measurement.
{"formula": "Cu2BeSiSe4", "space_group": "I-42m", "property": "point defect", "of": {"defect": "Be vacancy"}, "method": {"name": "r²SCAN supercell at one k-point, searched from several starting structures in PBEsol, corrected for its size, and set against HSE06's band edges", "program": "VASP 6.6.1, with our DFT code for the band edges and the permittivity, and pydefect 0.10.1 for the correction"}, "notes": ["Charges from +2 to −2 were calculated, in a supercell of 48 atoms whose images lie 10.1 Å apart. There, at one mean-value k-point, away from Γ, VASP relaxed nine defect structures with PBEsol, and then, with r²SCAN, the best at each charge that the defect held. A relaxation stops, often at its first step in the second functional, once it is predicted to gain under 4 meV more in the first or 8 meV in the second, and that gain is counted. One that runs out of steps may have up to 50 meV left. The size correction (after Kumagai and Oba) uses a static permittivity of 9.5 to 10.0 by axis.", "At a charge of 0 or above, the vacancy's holes can bond the anions around it in many ways. So further starting structures brought those anions together, or moved one towards the empty site. The most promising new structures, if any, were also relaxed in r²SCAN, and count where it finds them clearly lower. A still lower one isn't ruled out.", "The remaining notes are on the crystal's structure and ground state.", "Another structure of this formula, one from our own calculations in space group I-4, lies 34 meV per atom below the crystal.", "r²SCAN puts Cu's and Ag's filled d levels too high, so such a compound's gap is typically 0.6 to 1.1 eV too narrow, and can close."], "caution": "Some of these results are doubtful; see the notes after them.", "structure": {"cell": {"a": 5.312, "c": 11.176}, "sites": [["Cu", "4d", 0, 0.5, 0.25], ["Be", "2a", 0, 0, 0], ["Si", "2b", 0, 0, 0.5], ["Se", "8i", 0.247, 0.247, 0.1187]], "relaxed_in": "r²SCAN", "starting_structure": "a calculated one, made by putting other elements into a structure from the Materials Project or the Crystallography Open Database and relaxing it with the learned potential PET-OMat"}, "values": {"host_band_gap_eV": 1.7, "stable_charges": [-1, -2], "further_charges_may_be_stable": true, "transition_levels": [{"charges": "-1/-2", "above_valence_band_eV": null, "below_conduction_band_eV": null}], "formation_energy_with_fermi_level_at_valence_band_top_eV": {"-1": null, "-2": 1.66}, "formation_energy_with_fermi_level_in_mid_gap_eV": -0.04, "growth_for_these_energies": {"favours_the_defect": "most", "chemical_potentials_from_elements_at_0_K_eV": {"Be": -1.25}, "in_equilibrium_with": ["the phases into which the crystal would decompose, in its place", "solid BeSe from the Materials Project", "solid Cu₄Si from our own calculations", "solid Cu₃SiSe₄ from OQMD", "solid SiSe₂ (structure by analogy)"]}}, "ground_state": {"method": "r²SCAN", "program": "our DFT code", "energy_above_hull_meV_per_atom": 37, "magnetic_order": "none"}, "notes_on_the_results": {"notes": ["Aligned by the mean electrostatic potential, HSE06's valence-band top lies 0.59 eV below r²SCAN's, and its conduction-band bottom 0.11 eV above r²SCAN's, whose gap is 1.00 eV with the supercell's settings. Unless it is said below, a deep level stays put while those edges move, so its depth changes by that edge's shift.", "The level (−1/−2) isn't settled: at a charge of −1, no state was found that holds its hole, but with a calculated band mass of 0.59 free-electron masses that would be bound too tightly for a hydrogen-like model. It isn't known whether the defect can turn positive.", "At a charge of −2, its 4 nearest Se (at first 2.28 Å away) move about 0.05 Å outwards.", "These energies put the crystal 37 meV per atom above its competing phases of other formulas, so it is taken as level with them, which narrows the chemical potentials' range or fixes them.", "These further numbers aren't settled. With a calculated band mass of 0.59 free-electron masses, a hydrogen-like model would bind the hole at a charge of −1 by roughly 0.33 eV, though it doesn't hold for so tight an orbit.", "With the Fermi level at the conduction-band bottom, Cu on Be's site and a distant vacancy of Cu together cost 0.6 eV less, so there this vacancy may turn into such a pair. Whether a charge more positive than −1 is stable isn't known, since that turns on an energy that this method can't give.", "These numbers aren't settled, and are only for information. With the Fermi level at the valence-band top, the formation energy came out at 1.33 eV or less at a charge of 0 and 1.41 eV or less at −1. A bound isn't a run's energy, but that of the next charge with a weakly bound carrier added.", "With the Fermi level less than 0.87 eV below the conduction-band bottom its energy is below zero, so it would form until it had pushed the Fermi level back."], "on_the_method": {"known_error": "This sort of defect wasn't checked systematically, but donors' levels deeper than 0.1 eV were 0.4 eV from measured ones on average, and anion vacancies' 0.6 eV; formation energies were 0.5 eV off for Schottky and Frenkel pairs, nearly all in halides, and a like calculation of neutral oxygen vacancies was 0.8 eV off."}}, "run_times": {"this_property": ["Our DFT code, r²SCAN single point (8 atoms, 75 k-points): 9 s on 4 vCPUs (AMD EPYC).", "Our DFT code, HSE06 single point with band energies (8 atoms, 5×5×5 k-mesh, bands at 5 k-points): 1.8 min on 16 vCPUs (AMD EPYC).", "Our DFT code, r²SCAN single point with band energies (8 atoms, 147 k-points, bands at 4 k-points): 9 s on 4 vCPUs (AMD EPYC).", "Our DFT code, r²SCAN DFPT Γ-point phonons, permittivity and Born charges with their ground state (8 atoms, 147 k-points, 9×9×9 k-mesh for the density and further k-points of its own for the field's response): 55 s on 16 vCPUs (AMD EPYC).", "pydefect, finite-size charge corrections, 5 runs: 2 s each on 4 vCPUs, summing to 10 s.", "Its runs, timed or not, include those on the perfect crystal, and any on an element, but not those behind its hull of competing phases."]}}